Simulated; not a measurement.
{"formula": "ZrCo4Pt", "space_group": "F-43m", "property": "optical response and colour of a metal", "method": {"name": "r²SCAN", "program": "dft", "known_error": "In our tests on 21 metals, its reflectance near 633 nm missed the measured one by 4 percentage points in the median, but by 19 to 28 in copper, TiN and AuAl₂, and in an earlier test by 38 in VN."}, "notes": ["The spectrum is that of independent particles, without local fields or spin–orbit coupling. The free electrons' damping isn't calculated, but taken as 0.1 eV. The transitions between bands are smeared by 0.1 eV, and their lifetimes, which would smooth peaks and dips, are left out.", "A reflectance is a flat surface's at normal incidence, and the colour is that of its mirror reflection in daylight. They and ε are means over polarisations. The film is free-standing and has that mean ε, and the sunlight is AM1.5G. The sphere is far smaller than the wavelength, and a value for a range is a mean over photon energy. The dip is the lowest clear local minimum from 390 to 750 nm, and its place is only rough.", "These are the figures of the magnetic order that is given, and can change much with that order. The plasma energy and colour can be far off if the moments are false.", "The lowest plasmon is taken as the first energy at which ε₁ rises through zero with an ε₂ under 2, or under 5 if that zero is sharp. The strongest peak of energy loss can lie far higher. Over 8 eV ε₁ often grazes zero, so the plasmon can be many eV wide, and another zero could have counted. Its energy hasn't been tested against measurement.", "The remaining notes are on the crystal's structure and ground state.", "r²SCAN puts the magnetic metals Cr, Fe and Co too low in energy beside many of their compounds, so one that has been made can seem unstable, most of all where that element is among its competing phases.", "r²SCAN can give a metal moments that are too large, or that the real one lacks, and can choose the wrong order."], "values": {"unscreened_plasma_energy_of_free_electrons_eV": 3.37, "lowest_plasmon_eV": 10.18, "interband_onset_eV": null, "reflectance_percent": {"450 nm": 55, "550 nm": 52, "633 nm": 56, "650 nm": 58}, "permittivity_at_633_nm": {"ε1": -3.9, "ε2": 17}, "dip_in_reflectance": {"wavelength_nm": 580, "reflectance_percent": 50}, "interband_ε2": {"0.5 eV": 81, "0.75 eV": 57, "1 eV": 65, "1.25 eV": 52, "1.5 eV": 33, "2 eV": 17, "3 eV": 18, "5 eV": 9.4}, "plasmonic_quality_−ε1/ε2_at_633_nm": 0.22, "colour_CIELAB": {"L*": 77, "a*": 2, "b*": -3, "C*": 3}, "sunlight_absorbed_by_an_opaque_piece_percent": 37, "daylight_through_a_10_nm_film_percent": 23, "absorption_of_a_small_sphere_in_water_um2_per_um3": {"400 to 700 nm": 13, "700 to 1350 nm": 3.7}, "mean_interband_ε2_from_800_to_2500_nm": 56}, "structure": {"cell": {"a": 6.797}, "sites": [["Zr", "4a", 0, 0, 0], ["Co", "16e", 0.6246, 0.6246, 0.6246], ["Pt", "4c", 0.25, 0.25, 0.25]], "relaxed_in": "r²SCAN", "starting_structure": "a calculated one from the Alexandria database"}, "ground_state": {"method": "r²SCAN", "program": "dft", "energy_above_hull_meV_per_atom": 80, "magnetic_order": "ferromagnetic"}, "notes_on_the_results": {"notes": ["The mean ε₁ first rises through zero at 0.69 eV, but with an ε₂ of 63 that is too damped to count as a plasmon. The lowest zero that is sharp, or has little loss, is the plasmon at 10.18 eV.", "Up to 8 eV, the mean ε₂ of the transitions between bands has a local peak of 22 at 2.8 eV. It is already over 1 at 0.3 eV, the lowest energy that is looked at, so no onset is given. A clear window, in which it stays under 1 just above the plasmon, is looked for only where the plasmon lies under 5 eV.", "Between 0.5 and 5 eV, a small sphere of it in water absorbs with its most prominent peak at 2.04 eV, where its cross-section for each volume is 13 μm² per μm³ and ε is −1.0 + 16i. By 5 eV that cross-section has risen further, to 57. The sphere's plasmon needs ε₁ near −3.5 and a small ε₂."]}, "run_times": {"this_property": ["r²SCAN single point with independent-particle optics (6 atoms, 10×10×10 k-mesh, 109 bands, k·p interpolation between the k-points, spin-polarised): 1.7 min on 4 vCPUs (AMD EPYC)."]}}